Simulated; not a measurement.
{"formula": "Mg3ZnO4", "space_group": "R-3m", "property": "surface energy and band edges", "of": {"face": "(0 1 -1 5)", "termination": "half a plane of Zn, with O at 0.28 Å beneath it as cut"}, "method": {"name": "r²SCAN on a slab, with HSE06 for the band edges that are marked so", "program": "dft", "known_error": "In our tests on ten faces, ionisation energies were on average 0.4 eV off in HSE06 and 0.8 in r²SCAN, and up to 1.1 and 1.7 too low (MgO), and seven faces' affinities 0.3 and 0.4 eV off on average, and up to 0.9 and 1.2; the surface energy is untested."}, "notes": ["The band edges are the crystal's own, and leave out the face's states in the gap.", "The cut leaves half of one plane on each side, and a face that ends in a whole plane can have very different values.", "The cut breaks 18.9 Mg–O (2.09 to 2.11 Å) and 9.4 Zn–O (2.13 Å) bonds per nm², for the two new faces together.", "The slab is bare and stoichiometric. A learned potential (PET-OMat) chose its cut and starting positions, from which r²SCAN relaxed it, with its middle held. A reconstruction may have been missed.", "The remaining notes are on the crystal's structure and ground state.", "The gap in r²SCAN is typically 20 to 30% too narrow, by our tests."], "values": {"surface_energy_J_per_m2": 1.41, "ionisation_energy_eV": 5.28, "electron_affinity_eV": 1.16, "ionisation_energy_hse06_eV": 5.99, "electron_affinity_hse06_eV": 0.79, "gap_at_face_eV": 2.91, "empty_surface_states_below_conduction_bottom_eV": 1.21, "tensile_surface_stress_averaged_over_directions_N_per_m": 1.4, "outer_atoms_move_out_from_slab_middle_A": {"Zn": -0.17}}, "structure": {"cell": {"a": 2.987, "c": 29.208}, "sites": [["Mg", "3a", 0, 0, 0], ["Mg", "6c", 0, 0, 0.2503], ["Zn", "3b", 0, 0, 0.5], ["O", "6c", 0, 0, 0.1237], ["O", "6c", 0, 0, 0.3748]], "relaxed_in": "r²SCAN", "starting_structure": "a calculated one from the Materials Project", "slab": {"atoms": 128, "thickness_A": 18.9, "surface_cell": {"a": 5.97, "b": 10.75, "gamma": 82.0}}}, "ground_state": {"method": "r²SCAN", "program": "dft", "energy_above_hull_meV_per_atom": 26, "magnetic_order": "none"}, "run_times": {"this_property": ["The learned potential PET-OMat, first guess at the structure, which DFT may not use (8 atoms): 10 s on 4 vCPUs (AMD EPYC).", "The learned potential PET-OMat, screening and relaxations of candidate slabs, 3 runs (at most 128 atoms): from 56 s (1 face) to 4.0 min (13 faces) on 16 vCPUs (AMD EPYC), summing to 6.3 min.", "r²SCAN relaxation in a fixed cell, 6 runs (cell with vacuum): from 10 s (32 atoms, 12 k-points, 5 steps) to 57 s (128 atoms, 6 k-points, 5 steps) on 16 vCPUs (AMD EPYC), summing to 2.5 min.", "r²SCAN single point, 6 runs: from 8 s (8 atoms, 168 k-points) to 27 s (40 atoms, 14 k-points, cell with vacuum) on 4 vCPUs (AMD EPYC), summing to 92 s.", "r²SCAN single point, 6 runs (cell with vacuum): from 10 s (32 atoms, 21 k-points) to 56 s (128 atoms, 8 k-points) on 16 vCPUs (AMD EPYC), summing to 2.3 min.", "r²SCAN single point with band energies, 3 runs (cell with vacuum): from 32 s (48 atoms, 21 k-points, bands at 27 k-points) to 78 s (128 atoms, 8 k-points, bands at 22 k-points) on 16 vCPUs (AMD EPYC), summing to 2.6 min.", "r²SCAN single point with band energies, 2 runs (8 atoms, bands at 1 k-point): 5 s (100 k-points) and 5 s (98 k-points) on 4 vCPUs (AMD EPYC).", "HSE06 single point with band energies (8 atoms, 100 k-points, bands at 1 k-point): 6 s on 16 vCPUs (AMD EPYC).", "HSE06 single point, 3 runs (cell with vacuum): from 20 s (32 atoms, 10 k-points) to 2.3 min (80 atoms, 6 k-points) on 16 vCPUs (AMD EPYC), summing to 3.5 min.", "Together these used 4.8 vCPU-hours.", "These runs were for 3 cuts of its faces together."]}}